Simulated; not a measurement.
{"formula": "Ag4InF7", "space_group": "P-1", "property": "band gap under pressure", "method": {"name": "r²SCAN, from cells of slightly less and more volume with the shape and atoms relaxed, at 0 K", "program": "dft", "known_error": "In our tests of r²SCAN on nine mostly stiff crystals without moments, the gap's dE/d ln V was on average 1.0 eV from the measured one and its dE/dP 7 meV per GPa, though a soft crystal's error per GPa can be many times that."}, "notes": ["The remaining notes are on the crystal's structure and ground state.", "r²SCAN puts Cu's and Ag's filled d levels too high, so such a compound's gap is typically 1 to 2 eV too narrow, and can close."], "caution": "Some of these results are doubtful; see the notes after them.", "values": {"gap_slope_with_pressure_meV_per_GPa": -17.0, "gap_slope_with_log_volume_eV": 0.56, "least_direct_gap_slope_with_log_volume_eV": 0.14, "hydrostatic_bulk_modulus_GPa": 33.1}, "structure": {"cell": {"a": 4.141, "b": 5.452, "c": 8.52, "alpha": 90.06, "beta": 97.98, "gamma": 114.43}, "sites": [["Ag", "2i", 0.3044, 0.6512, 0.7035], ["Ag", "2i", 0.52, 0.1956, 0.6236], ["In", "1a", 0, 0, 0], ["F", "1d", 0.5, 0, 0], ["F", "2i", -0.0067, 0.8282, 0.2185], ["F", "2i", 0.2355, 0.3676, 0.1292], ["F", "2i", -0.125, 0.702, 0.5402]], "relaxed_in": "r²SCAN", "starting_structure": "a calculated one from the Alexandria database"}, "ground_state": {"method": "r²SCAN", "program": "dft", "energy_above_hull_meV_per_atom": 48, "band_gap_eV": 0.7, "magnetic_order": "none"}, "notes_on_the_results": {"notes": ["With 2% less and more volume (steps of 0.02 in ln V), and the shape and atoms relaxed, the pressure changes by +0.72 and −0.60 GPa, which is a bulk modulus of 33.1 GPa. Each 1% of volume changes a by 0.07%, b by 0.29% and c by 0.25%, and the angles too.", "The r²SCAN gap changes by −10 meV when squeezed and by +13 meV when stretched, so dE/d ln V is 0.56 eV and dE/dP is −17.0 meV per GPa.", "The least direct gap changes by −1 meV when squeezed and by +4 meV when stretched, so its dE/d ln V is 0.14 eV and its dE/dP is −4.3 meV per GPa. The two sides differ, so that slope is rough.", "A slope of under 1 eV in the volume is within the method's error, so even its sign is unsure.", "The remaining notes are on the crystal's structure and ground state.", "The crystal's relaxation moved far from the starting structure."]}, "run_times": {"this_property": ["r²SCAN relaxation in a fixed cell, 11 runs (12 atoms, 224 k-points): from 12 s (3 steps) to 25 s (4 steps) on 16 vCPUs (AMD EPYC), summing to 3.8 min.", "r²SCAN single point with band energies, 3 runs (12 atoms, bands at 88 k-points): from 8 s (144 k-points) to 9 s (140 k-points) on 16 vCPUs (AMD EPYC), summing to 25 s.", "Together these used 67 vCPU-minutes."]}}